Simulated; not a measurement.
{"formula": "PtS2", "space_group": "R-3m", "property": "spin–orbit splittings at the band edges", "method": {"name": "r²SCAN with spin–orbit coupling", "program": "dft", "known_error": "In our tests on 11 semiconductors with no atom heavier than tellurium, r²SCAN's split-off energies were typically 5% under the measured ones (in Carrier and Wei, arXiv:cond-mat/0403409), while its gaps are usually too narrow, and its spin splittings have had only one test against measurement (Sakano et al., arXiv:1205.3005)."}, "notes": ["The bands, and so the gap, were made self-consistent with spin–orbit coupling, with no atom moved.", "The crystal has an inversion, which with time reversal keeps every level twofold, so no band's spins are split.", "Coordinates of k are in the reciprocal axes of the conventional cell."], "caution": "The crystal's structure or ground state is in some doubt; see the notes after the results.", "structure": {"cell": {"a": 3.54, "c": 31.952}, "sites": [["Pt", "6c", 0, 0, 0.0805], ["S", "6c", 0, 0, 0.214], ["S", "6c", 0, 0, 0.3754]], "relaxed_in": "r²SCAN+rVV10", "starting_structure": "a calculated one from the Open Quantum Materials Database"}, "values": {"r²SCAN_gap_without_the_coupling_eV": 0.99, "r²SCAN_gap_with_the_coupling_eV": 1.03, "valence_top_at": "near k = (0.14, 0, 1.06)", "conduction_bottom_at": "near k = (0.27, 0.27, 0)", "valence_spin_splitting_meV": 0, "valence_spin_splitting_coefficient_α_eV_Å": 0, "conduction_spin_splitting_meV": 0, "conduction_spin_splitting_coefficient_α_eV_Å": 0}, "measured": ["Measured on PtS2 (P-3m1): band gap 0.95 eV."], "ground_state": {"method": "r²SCAN+rVV10", "program": "dft", "energy_above_hull_meV_per_atom": 0, "magnetic_order": "none"}, "notes_on_the_results": {"notes": ["Without the coupling, neither edge is a threefold level that lies clear of the other bands, so no split-off energy is given.", "The remaining notes are on the crystal's structure and ground state.", "At its size, the gap in r²SCAN+rVV10 is typically 20 to 40% too narrow, by our tests, and can be under half the real one."]}, "run_times": {"this_property": ["r²SCAN single point, 2 runs (6 atoms): 7 s (100 k-points) and 7 s (432 k-points) on 4 vCPUs (AMD EPYC).", "r²SCAN single point with band energies, 4 runs (6 atoms, 100 k-points): from 5 s (bands at 15 k-points) to 7 s (bands at 26 k-points) on 4 vCPUs (AMD EPYC), summing to 25 s.", "r²SCAN+SOC single point with band energies (6 atoms, 100 k-points, with a search for the band edges over many further k-points): 5 s on 16 vCPUs (AMD EPYC).", "Together these used 3.9 vCPU-minutes."]}}